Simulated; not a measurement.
{"formula": "YAuSn", "space_group": "P6_3mc", "property": "Bader charges", "method": {"name": "r²SCAN, with Bader's analysis of the density", "program": "our DFT code", "known_error": "In our tests on over 100 crystals, our DFT code's and VASP's mean charges of an element differed by 0.01 e in the median, and by about 0.3 e at most, in perchlorates, where our DFT code's match a calculation with all the electrons."}, "notes": ["A Bader charge is not an oxidation state: in a salt it's usually smaller, and in an alloy it also counts how the atoms share the space.", "Our own script averages the atoms' charges, and gives any maximum of the density on a bond between two like atoms of a non-metal or metalloid to those atoms.", "Electrons between the atoms, as in an electride, count as an atom's unless the density has a maximum there.", "The values leave out spin–orbit coupling.", "The remaining notes are on the crystal's structure and ground state.", "A real form can lie above another if it is made at high pressure or temperature. DFT can also misrank two forms, as r²SCAN puts rutile above anatase, and hcp Co above bcc."], "structure": {"cell": {"a": 4.669, "c": 7.481}, "sites": [["Y", "2a", 0, 0, 0], ["Au", "2b", "1/3", "2/3", 0.1711], ["Sn", "2b", "1/3", "2/3", 0.775]], "relaxed_in": "r²SCAN", "starting_structure": "a measured one from the Crystallography Open Database"}, "values": {"mean_charges_e": {"Y": 1.71, "Au": -1.39, "Sn": -0.32}, "mean_basin_volumes_Å3": {"Y": 16.3, "Au": 28.2, "Sn": 26.2}}, "ground_state": {"method": "r²SCAN", "program": "our DFT code", "energy_above_hull_meV_per_atom": 51, "magnetic_order": "none"}, "notes_on_the_results": {"notes": ["The remaining notes are on the crystal's structure and ground state.", "The crystal lies 51 meV per atom above another structure of this formula, one built by analogy with a form of HoAuSn, in space group F-43m."]}, "run_times": {"this_property": ["Our DFT code, r²SCAN single point with Bader charges (6 atoms, 847 k-points): 9 s on 4 vCPUs (AMD EPYC)."]}}